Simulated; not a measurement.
{"film": "amorphous InGaZnO₄", "defect": "one H in an oxygen vacancy", "method": "Plane-wave PAW DFT in VASP 6.6.1, with the potentials In_d, Ga_d_GW, Zn, O and H, at 450 eV, in a periodic amorphous cell of about 72 metal atoms, made self-consistent at the one k-point (¼, ¼, ¼). Each run begins with a rough one in PBEsol, which in a charged cell gives a BRMIX warning, as it starts from neutral atoms. Every run is a single point at a structure that r²SCAN relaxed in our DFT code, in a cell that a learned potential had quenched. A defect's structure is a minimum from a search about one site. It needn't be the lowest there, nor its charge the stable one. The cell has one defect for about 100 O, and a uniform background cancels any charge. Its O are matched to the perfect film's by the least movement, which also names any vacant site, and a distance from the defect is from the nearest of that site and its H. r²SCAN and LAK are meta-GGAs, and HSE06 is a screened hybrid. A hyperfine coupling, as ESR or ENDOR sees it, is between the cell's one unpaired electron and a nucleus, with the atoms at rest, scalar relativity and no spin–orbit coupling. It has an isotropic (Fermi contact) part and a dipolar one, and its principal values include both. The core's polarisation is included for O, and left out for the metals. The nuclear g-factors are 5.586 for ¹H, −0.758 for ¹⁷O, 1.231 for ¹¹⁵In, 1.344 for ⁶⁹Ga and 0.350 for ⁶⁷Zn, from PySCF's table. An atom's spin is that within its own sphere, so the atoms' spins add up to less than one, and H's small sphere holds only about 37% of a neutral H atom's. The spread is the share of the atoms over which the spin lies, by the participation ratio of their spins' sizes. The pattern's standard deviation is that in field of all the ESR lines together, resolved splittings included, from the couplings of all the cell's In, Ga and H, taken as those isotopes, over all directions, at a g of 2 and in a much greater field. It isn't one line's width, and where one nucleus gives most of it, ESR may see separate lines. In, Ga and Zn count as bonded to O within 2.65, 2.35 and 2.5 Å, and to H within 2.45, 2.2 and 2.25, and H to O within 1.3.", "film's_making": "The film is modelled by 8 cubic, periodic and stoichiometric cells of 168 atoms, with no surface and no hydrogen of their own. A learned potential cooled each from a melt, at 10 K/ps from 1,900 to 700 K, at no pressure. r²SCAN relaxed the cells to zero pressure, though a cube keeps a shear stress of about 1 GPa, and aged them: it put a vacancy (neutral, and +2) or a proton at each O, or a hydride beside each metal atom, relaxed, undid that and relaxed again, and kept any form that was over 0.04 eV lower with no O–O or metal–metal bond. A wider search can still find lower ones. A sputtered or ALD film isn't made so, and its structure may differ.", "known_errors": "Such a form is almost never the stable one, and many sites have none. Of about 2,100, 99% lay over the mean of the two neighbouring charges in HSE06, and a neutral H atom by 1.7 to 3.2 eV. In eight small radicals in r²SCAN, each element's largest principal values were on average within 3% of those of PySCF with all electrons. In another, whose spin lies in a p orbital of O, r²SCAN's isotropic part there was 50% too large, and HSE06's 4%. At a Zn with spin in its d shell, the core's term that is left out can exceed the isotropic coupling. In six defects' cells in r²SCAN, four k-points moved the largest isotropic coupling by at most 3%, though in three the gap closed, so a larger cell, which wasn't tried, might not hold the electron so. LAK's and HSE06's values are at r²SCAN's structure, and would differ at their own. No second code has repeated a film.", "lab_check": "Against the largest principal values at ten nuclei, of interstitial Zn in ZnSe, H in CaF₂, muonium in MgO and the radicals ZnH, GaO and InO, HSE06's median miss was 5%, with eight within 30%, which passes our bars of 15% and three quarters. r²SCAN's was 5%, and LAK's 6%. But the only Ga and In among them, in GaO and InO, were 46 and 68% too small in HSE06, 30 and 44% in r²SCAN, and 10 and 12% in LAK. We found no measured coupling of a vacancy, or in a film.", "series": "Hyperfine couplings: single H atoms in oxygen vacancies in amorphous InGaZnO₄", "cell": {"name": "cell 4, site 92", "atoms_with_no_defect": "In24 Ga24 Zn24 O96", "side_Å": 12.96, "film's_density_g/cm³": 5.84}, "charge": "0", "hydrogen_is": "H on metal", "metals_about_the_vacant_site_in_the_perfect_film": "In3Zn", "atoms_within_4_Å_of_the_defect_or_described_below,_by_their_numbers_in_this_cell,_xyz_in_Å": "the vacant site: 0.19 -0.12 0.23; H 167: 0.00 0.00 0.00; Zn 64: -1.24 0.42 1.12; In 23: -0.98 -0.71 -1.58; In 16: 1.47 1.16 1.74; In 10: 0.44 -2.24 1.33; O 166: -2.53 0.47 -0.39; O 144: 1.93 -2.12 -0.05; O 152: -1.34 -1.28 2.21; O 146: -1.34 -2.51 -0.10; O 87: 1.35 2.62 0.20; O 104: -0.70 0.73 -3.02; O 125: 1.55 -1.36 2.98; O 153: 0.26 -2.15 -2.55; O 130: 2.54 0.38 -2.25; O 114: -1.89 1.54 2.52; Ga 35: 1.49 -3.08 -1.59; Ga 37: -0.19 3.72 -0.12; O 148: 3.55 0.65 1.76; Ga 40: -2.70 -2.35 1.40; Zn 51: -2.97 2.26 -1.12; O 164: -2.61 -1.70 -2.49; In 11: 2.64 3.89 4.38; In 5: 0.75 -2.87 4.32; O 136: 1.09 2.40 3.66", "about_this_form": ["This form is a separate and much higher structure, and not the next lower charge's form with one electron fewer.", "In r²SCAN this form's highest filled level lies over the conduction edge or within 0.3 eV of it, so in a larger cell the band may take its electrons."], "electrons": "one more than O²⁻, OH⁻, H⁻ and H₂ need", "spin's_spread": {"r²SCAN": 0.041, "LAK": 0.038, "HSE06": 0.033}, "atom_with_the_most_spin_in_its_sphere": {"r²SCAN": "In 16", "LAK": "In 16", "HSE06": "In 16"}, "nuclei,_which_are_any_H_and_the_atoms_with_the_most_spin_or_contact_density": [{"nucleus": "¹H of atom 167", "neighbours_(and_how_many_O_each_metal_has)": "Zn at 1.72 Å (3 O), In at 1.99 Å (5 O); nearest O at 2.60 and 2.85 Å", "spin_in_s,_p_and_d": {"r²SCAN": "0.024 0.002 0.000", "LAK": "0.022 0.002 0.000", "HSE06": "0.023 0.002 0.000"}, "isotropic_coupling_MHz": {"r²SCAN": 96, "LAK": 87, "HSE06": 89}, "principal_values_MHz": {"r²SCAN": [91, 92, 107], "LAK": [81, 82, 99], "HSE06": [83, 84, 101]}}, {"nucleus": "¹¹⁵In of atom 16", "neighbours": "O at 2.13, 2.14 and 2.32 Å; nearest metal Zn at 2.88 Å", "from_the_defect_Å": 2.36, "in_the_perfect_film": "O at 2.06, 2.09, 2.16, 2.17 and 2.25 Å; nearest metal Zn at 3.03 Å", "moved_from_there_Å": 2.14, "spin_in_s,_p_and_d": {"r²SCAN": "0.192 0.055 -0.002", "LAK": "0.210 0.065 -0.007", "HSE06": "0.232 0.054 0.001"}, "isotropic_coupling_MHz": {"r²SCAN": 6283, "LAK": 6752, "HSE06": 6780}, "principal_values_MHz": {"r²SCAN": [6227, 6229, 6391], "LAK": [6684, 6686, 6886], "HSE06": [6718, 6721, 6901]}}, {"nucleus": "¹⁷O of atom 87", "neighbours_(and_how_many_O_each_metal_has)": "Ga at 1.91 Å (4 O), In at 2.13 Å (3 O), In at 2.20 Å (5 O)", "from_the_defect_Å": 2.96, "in_the_perfect_film": "In at 2.05 Å (5 O), In at 2.06 Å (5 O), In at 2.19 Å (6 O)", "moved_from_there_Å": 1.19, "spin_in_s,_p_and_d": {"r²SCAN": "0.006 0.072 0.000", "LAK": "0.006 0.074 0.000", "HSE06": "0.006 0.075 0.000"}, "isotropic_coupling_MHz": {"r²SCAN": -50.8, "LAK": -52.8, "HSE06": -52.9}, "principal_values_MHz": {"r²SCAN": [-36.6, -37.0, -78.9], "LAK": [-39.4, -39.9, -79.1], "HSE06": [-37.7, -38.1, -82.8]}}, {"nucleus": "¹⁷O of atom 136", "neighbours_(and_how_many_O_each_metal_has)": "Zn at 2.02 Å (4 O), In at 2.15 Å (4 O), In at 2.27 Å (6 O), In at 2.32 Å (3 O)", "from_the_defect_Å": 4.35, "in_the_perfect_film": "Zn at 1.92 Å (4 O), In at 2.05 Å (4 O), In at 2.12 Å (6 O)", "moved_from_there_Å": 0.31, "spin_in_s,_p_and_d": {"r²SCAN": "0.009 0.042 0.000", "LAK": "0.008 0.047 0.000", "HSE06": "0.010 0.043 0.000"}, "isotropic_coupling_MHz": {"r²SCAN": -82, "LAK": -78, "HSE06": -86}, "principal_values_MHz": {"r²SCAN": [-74, -74, -98], "LAK": [-70, -70, -95], "HSE06": [-77, -77, -103]}}, {"nucleus": "¹¹⁵In of atom 23", "neighbours": "O at 2.05, 2.12, 2.14, 2.28 and 2.36 Å; H at 1.99 Å; nearest metal Zn at 2.94 Å", "from_the_defect_Å": 1.99, "in_the_perfect_film": "O at 2.04, 2.14, 2.15, 2.18, 2.22 and 2.45 Å; nearest metal Ga at 2.95 Å", "moved_from_there_Å": 0.09, "spin_in_s,_p_and_d": {"r²SCAN": "0.019 0.018 0.005", "LAK": "0.020 0.020 0.005", "HSE06": "0.021 0.018 0.005"}, "isotropic_coupling_MHz": {"r²SCAN": 579, "LAK": 551, "HSE06": 564}, "principal_values_MHz": {"r²SCAN": [558, 558, 620], "LAK": [528, 529, 595], "HSE06": [542, 543, 608]}}, {"nucleus": "¹¹⁵In of atom 11", "neighbours": "O at 2.06, 2.18, 2.20, 2.21, 2.27 and 2.32 Å; nearest metal Ga at 3.08 Å", "from_the_defect_Å": 6.27, "in_the_perfect_film": "O at 2.07, 2.12, 2.17, 2.25, 2.26 and 2.37 Å; nearest metal Zn at 3.09 Å", "moved_from_there_Å": 0.09, "spin_in_s,_p_and_d": {"r²SCAN": "0.004 0.002 0.001", "LAK": "0.004 0.002 0.001", "HSE06": "0.004 0.002 0.001"}, "isotropic_coupling_MHz": {"r²SCAN": 132, "LAK": 101, "HSE06": 107}, "principal_values_MHz": {"r²SCAN": [128, 129, 138], "LAK": [98, 98, 107], "HSE06": [104, 104, 113]}}, {"nucleus": "¹¹⁵In of atom 5", "neighbours": "O at 2.07, 2.10, 2.17, 2.17 and 2.18 Å; nearest metal Ga at 3.02 Å", "from_the_defect_Å": 4.96, "in_the_perfect_film": "O at 2.06, 2.10, 2.11, 2.19 and 2.21 Å; nearest metal Ga at 3.01 Å", "moved_from_there_Å": 0.05, "spin_in_s,_p_and_d": {"r²SCAN": "0.003 0.003 0.001", "LAK": "0.003 0.003 0.001", "HSE06": "0.003 0.003 0.001"}, "isotropic_coupling_MHz": {"r²SCAN": 103, "LAK": 87, "HSE06": 88}, "principal_values_MHz": {"r²SCAN": [100, 100, 110], "LAK": [83, 83, 94], "HSE06": [85, 85, 95]}}], "ESR_pattern's_standard_deviation_mT": {"whole": {"r²SCAN": 647.8, "LAK": 695.4, "HSE06": 698.3}, "without_the_nucleus_that_adds_most": {"r²SCAN": 63.2, "LAK": 58.8, "HSE06": 60.4}}, "run_times": ["r²SCAN single point with spin, and hyperfine couplings, in VASP (168 atoms): 2,077 s on 16 vCPUs (AMD EPYC).", "LAK single point with spin, and hyperfine couplings, in VASP (168 atoms): 1,590 s on 16 vCPUs (Intel Xeon).", "HSE06 single point with spin, and hyperfine couplings, in VASP (168 atoms): 3,362 s on 32 vCPUs (Intel Xeon)."]}